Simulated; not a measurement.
{"material": "amorphous Lu₁O₁.₂₉N₀.₁₄ on monolayer MoS₂", "family": "amorphous insulators on monolayer channels", "design": {"channel": "MoS2", "host": "Lu", "guest": null, "share": 0.3, "nitrogen": 0.1}, "what": "one periodic stack of amorphous Lu₁O₁.₂₉N₀.₁₄ and monolayer MoS₂, with two interfaces", "formula": "Lu45Mo12H8N7O61S24", "method": "A stack is periodic, with one perfect trigonal prismatic sheet of 12 formula units between the two faces of a film of the insulator. The film was melted and quenched alone by the learned potential PET-MAD, with every mass set to 25 u, and four hydrogens on each face, which extra anions balance (two H₂O in an oxide). Restraints kept it within 21 Å, the anions apart, and each hydrogen on an anion near its face. That potential, with D3's dispersion, laid the sheet on the film and set the stack's height. Then r²SCAN+rVV10 relaxed its atoms for up to about eight steps at Γ, and r²SCAN at one other k-point lined up the sheet and the film's middle by the potentials at their atoms. The insulator's edges are medians over 6 cells of the glass alone, which PET-MAD quenched and r²SCAN relaxed. They are from PBE0 with 1/ε∞ of exact exchange, in one snapshot of PET-MAD's zero-point and 300 K vibrations. The sheet is cut from the 2H crystal, as r²SCAN+rVV10 relaxes that. Its edges are the free sheet's in HSE06, each moved as spin–orbit coupling moves r²SCAN's. The code is our DFT code, but for the crystal, the spin–orbit shifts and the glass's ε∞, which are VASP's.", "check_against_measurements": {"summary": "This method failed its check, against 20 barriers for holes by photoemission on MoS₂ and WS₂ of one or more layers. A change of insulator was 1.31 eV off (root mean square), where 0.5 was allowed and predicting no change gives 1.28. The values were 1.0 eV off, and the worst, one each of TiO₂ and ZnO, 2.5 eV. Three changes of channel on silica were 0.95 eV off, against 0.57. Six conduction edges by internal photoemission were from 0.4 eV too low to 1.4 eV too high. These figures are from before hydrogen was tethered to the anions in the melt. The channel's gap, which the barrier for electrons subtracts, is unchecked, as are the density, the permittivity and the bonds.", "properties": {}}, "caveats": ["The barriers rest on the dipoles of the film's faces, which the potential and the assumed amount of hydrogen set, and the standard errors leave that out. The potential feels no long-range field, and nothing keeps a film unpolarised. So a stack's barriers are for the film's middle, between faces whose own can differ by 2 eV. An insulator that is grown on a sheet may meet it quite differently, and its screening of the sheet's gap isn't included.", "A stack has a gap if r²SCAN gives it over 0.3 eV at its one k-point. The others are averaged in, and the mean is unsound if they are the majority.", "By our own rule, a cell is partly crystallised if its cations' strongest Bragg peak is over half a perfect crystal's. Glassy ones have 0.15 to 0.4 of it, and some lie between.", "The hybrid's gaps of these glasses can miss those of real films by about 2 eV either way. Silica's is 9.9 eV against a measured 8.9 (Afanas'ev and Stesmans, 2000).", "The quick quench leaves defects in some films, such as molecules of water, or silicon with under four anions."], "this_stack": {"electron_barrier_ev": null, "hole_barrier_ev": null, "r2scan_gap_at_one_k_point_ev": 0.185}, "mean_of_all_stacks": {"electron_barrier_ev": null, "hole_barrier_ev": null, "percent_with_a_gap": 25.0}, "partly_crystallised": false, "strongest_bragg_peak_of_the_cations": 0.284, "closest_pair_across_without_hydrogen": {"atoms": "S–O", "angstrom": 2.86}, "hydrogens_on_no_anion": 0, "oxygens_with_two_or_more_hydrogens": 0, "quench_ps": 14.1, "structure_from_learned_potential": {"lattice_angstrom": [[11.0, 0.0, 0.0], [-5.5, 9.526, 0.0], [0.0, 0.0, 24.868]], "sites_fractional": [["Mo", 0.1508, 0.6554, 0.0601], ["S", 0.8175, 0.3253, 0.9986], ["S", 0.817, 0.322, 0.1237], ["Mo", 0.3168, 0.9885, 0.0596], ["S", 0.982, 0.6556, 0.9991], ["S", 0.987, 0.6562, 0.1244], ["Mo", 0.1502, 0.1548, 0.0603], ["S", 0.8169, 0.822, 0.9997], ["S", 0.817, 0.8238, 0.1253], ["Mo", 0.3149, 0.4884, 0.0592], ["S", 0.9824, 0.1548, 0.9986], ["S", 0.9852, 0.1579, 0.1233], ["Mo", 0.4817, 0.823, 0.0592], ["S", 0.1492, 0.4889, 0.9968], ["S", 0.1508, 0.4898, 0.1227], ["Mo", 0.4823, 0.3188, 0.0605], ["S", 0.1478, 0.987, 0.9981], ["S", 0.1527, 0.9906, 0.1234], ["Mo", 0.6498, 0.658, 0.0625], ["S", 0.3168, 0.3211, 0.9973], ["S", 0.3187, 0.3226, 0.121], ["Mo", 0.8166, 0.9888, 0.0616], ["S", 0.485, 0.656, 0.9978], ["S", 0.4779, 0.6565, 0.1215], ["Mo", 0.6498, 0.1562, 0.0602], ["S", 0.3156, 0.8219, 0.9968], ["S", 0.3168, 0.8236, 0.1219], ["Mo", 0.8188, 0.4895, 0.0626], ["S", 0.4838, 0.1553, 0.9971], ["S", 0.4818, 0.153, 0.1226], ["Mo", 0.9837, 0.8222, 0.0622], ["S", 0.6508, 0.4913, 0.0024], ["S", 0.6474, 0.4863, 0.1239], ["Mo", 0.984, 0.3239, 0.0606], ["S", 0.652, 0.9899, 0.9977], ["S", 0.647, 0.9879, 0.122], ["O", 0.4101, 0.1036, 0.4894], ["O", 0.4796, 0.4438, 0.6527], ["O", 0.8506, 0.7936, 0.6559], ["N", 0.473, 0.6399, 0.5743], ["N", 0.6111, 0.5899, 0.4682], ["O", 0.677, 0.8094, 0.335], ["Lu", 0.0278, 0.0081, 0.3509], ["Lu", 0.652, 0.1754, 0.2819], ["N", 0.8665, 0.092, 0.6596], ["O", 0.1583, 0.4933, 0.5816], ["Lu", 0.2736, 0.0771, 0.5527], ["O", 0.4325, 0.2957, 0.7514], ["Lu", 0.0587, 0.3938, 0.3579], ["O", 0.2207, 0.4099, 0.6703], ["O", 0.8289, 0.2091, 0.3476], ["Lu", 0.6462, 0.147, 0.5126], ["N", 0.9741, 0.3064, 0.8719], ["Lu", 0.0396, 0.471, 0.4988], ["O", 0.5371, 0.9264, 0.5484], ["O", 0.9867, 0.0575, 0.7714], ["Lu", 0.6281, 0.6496, 0.6319], ["O", 0.6967, 0.3649, 0.4837], ["Lu", 0.8015, 0.3528, 0.729], ["O", 0.1076, 0.6981, 0.3143], ["O", 0.9204, 0.7445, 0.4539], ["Lu", 0.1392, 0.4499, 0.8137], ["O", 0.5802, 0.8132, 0.4354], ["O", 0.5159, 0.2747, 0.3924], ["O", 0.9356, 0.4553, 0.6575], ["Lu", 0.5596, 0.4249, 0.821], ["O", 0.5706, 0.6256, 0.2332], ["O", 0.8853, 0.9951, 0.4147], ["Lu", 0.2372, 0.1484, 0.7919], ["O", 0.4662, 0.4469, 0.3101], ["Lu", 0.7461, 0.3297, 0.3978], ["Lu", 0.7578, 0.7559, 0.4088], ["Lu", 0.404, 0.5893, 0.4277], ["O", 0.1398, 0.0894, 0.6716], ["Lu", 0.616, 0.444, 0.2575], ["O", 0.6337, 0.1107, 0.429], ["O", 0.6056, 0.2124, 0.6965], ["O", 0.7069, 0.4714, 0.8882], ["O", 0.3118, 0.7901, 0.6307], ["Lu", 0.3129, 0.416, 0.5914], ["O", 0.0897, 0.7227, 0.6977], ["O", 0.354, 0.7188, 0.2468], ["O", 0.9569, 0.9969, 0.2705], ["O", 0.5103, 0.993, 0.3315], ["O", 0.2522, 0.9784, 0.7584], ["Lu", 0.3946, 0.4622, 0.7283], ["Lu", 0.8926, 0.2741, 0.6055], ["Lu", 0.8553, 0.1347, 0.8141], ["O", 0.2611, 0.5931, 0.4802], ["O", 0.0996, 0.8833, 0.5954], ["O", 0.3226, 0.3657, 0.432], ["O", 0.2638, 0.6206, 0.7505], ["Lu", 0.4945, 0.1024, 0.7733], ["Lu", 0.6892, 0.9901, 0.3772], ["O", 0.758, 0.3997, 0.3093], ["N", 0.9698, 0.4874, 0.4147], ["N", 0.8922, 0.2407, 0.5173], ["Lu", 0.0075, 0.2068, 0.2551], ["Lu", 0.3227, 0.7786, 0.3276], ["O", 0.7556, 0.4698, 0.782], ["Lu", 0.6229, 0.7954, 0.5172], ["O", 0.2259, 0.3261, 0.2296], ["Lu", 0.9585, 0.0977, 0.4924], ["Lu", 0.9471, 0.66, 0.6242], ["Lu", 0.794, 0.7862, 0.2726], ["O", 0.2974, 0.5727, 0.3495], ["Lu", 0.8072, 0.9081, 0.7204], ["Lu", 0.5587, 0.3096, 0.6255], ["N", 0.4107, 0.1993, 0.8467], ["O", 0.3917, 0.8703, 0.8251], ["O", 0.2138, 0.3262, 0.7767], ["O", 0.2306, 0.0547, 0.371], ["Lu", 0.2194, 0.9433, 0.6715], ["Lu", 0.9737, 0.9875, 0.6099], ["O", 0.7864, 0.1337, 0.2324], ["O", 0.4171, 0.3044, 0.5574], ["O", 0.97, 0.3213, 0.7596], ["O", 0.7298, 0.5401, 0.5954], ["Lu", 0.3546, 0.5282, 0.2689], ["Lu", 0.1866, 0.7597, 0.777], ["Lu", 0.0645, 0.2178, 0.7084], ["O", 0.4865, 0.5708, 0.8024], ["Lu", 0.5322, 0.9981, 0.6406], ["Lu", 0.4088, 0.0425, 0.4074], ["O", 0.8208, 0.6212, 0.2394], ["Lu", 0.1745, 0.5838, 0.6672], ["Lu", 0.9517, 0.5494, 0.268], ["Lu", 0.7974, 0.579, 0.5079], ["O", 0.7125, 0.2133, 0.8047], ["O", 0.5389, 0.2388, 0.2381], ["O", 0.9066, 0.7768, 0.3459], ["O", 0.679, 0.2094, 0.596], ["O", 0.3954, 0.082, 0.6213], ["O", 0.0466, 0.4172, 0.2747], ["O", 0.5869, 0.7248, 0.7041], ["Lu", 0.0464, 0.713, 0.3964], ["Lu", 0.8505, 0.4249, 0.8511], ["Lu", 0.3338, 0.2784, 0.3592], ["O", 0.8319, 0.9182, 0.5392], ["O", 0.7034, 0.9281, 0.7899], ["O", 0.0532, 0.5897, 0.8266], ["Lu", 0.4911, 0.3521, 0.4734], ["O", 0.2698, 0.8215, 0.4054], ["Lu", 0.3296, 0.7142, 0.5548], ["O", 0.1207, 0.1453, 0.5488], ["O", 0.1149, 0.2354, 0.3366], ["O", 0.4696, 0.9296, 0.7221], ["Lu", 0.4983, 0.7744, 0.7726], ["O", 0.982, 0.5937, 0.5458], ["H", 0.7524, 0.0949, 0.1971], ["H", 0.3666, 0.7622, 0.2122], ["H", 0.5765, 0.6535, 0.1961], ["H", 0.27, 0.2807, 0.2116], ["H", 0.6843, 0.4764, 0.9253], ["H", 0.39, 0.8737, 0.8637], ["H", 0.9918, 0.2992, 0.9114], ["H", 0.4081, 0.1664, 0.8852]]}, "structure_after_r2scan": {"lattice_angstrom": [[11.0, 0.0, 0.0], [-5.5, 9.526, 0.0], [0.0, 0.0, 24.868]], "sites_fractional": [["Mo", 0.1097, 0.6193, 0.0584], ["S", 0.7763, 0.2881, 0.9959], ["S", 0.7764, 0.2864, 0.1218], ["Mo", 0.2766, 0.953, 0.0578], ["S", 0.9424, 0.6187, 0.9961], ["S", 0.9453, 0.6202, 0.122], ["Mo", 0.1096, 0.1186, 0.0579], ["S", 0.7754, 0.785, 0.9965], ["S", 0.7781, 0.7883, 0.1225], ["Mo", 0.2759, 0.4512, 0.0585], ["S", 0.9424, 0.1192, 0.9955], ["S", 0.9449, 0.1203, 0.121], ["Mo", 0.4422, 0.7859, 0.0582], ["S", 0.1107, 0.4532, 0.996], ["S", 0.1094, 0.4526, 0.1215], ["Mo", 0.4419, 0.2831, 0.0594], ["S", 0.1085, 0.9513, 0.9953], ["S", 0.1107, 0.9531, 0.1212], ["Mo", 0.6094, 0.6207, 0.0602], ["S", 0.2771, 0.2851, 0.9953], ["S", 0.2761, 0.2836, 0.1205], ["Mo", 0.7767, 0.953, 0.0587], ["S", 0.4436, 0.6189, 0.996], ["S", 0.439, 0.6187, 0.1211], ["Mo", 0.6093, 0.1202, 0.0587], ["S", 0.2762, 0.7857, 0.9951], ["S", 0.276, 0.7867, 0.1208], ["Mo", 0.7773, 0.4533, 0.0599], ["S", 0.4435, 0.1197, 0.9954], ["S", 0.4421, 0.117, 0.1219], ["Mo", 0.9429, 0.7855, 0.059], ["S", 0.6075, 0.4526, 0.9995], ["S", 0.6087, 0.4519, 0.123], ["Mo", 0.9429, 0.2865, 0.0584], ["S", 0.61, 0.9534, 0.9957], ["S", 0.6085, 0.9522, 0.121], ["O", 0.4297, 0.1107, 0.4915], ["O", 0.4971, 0.4567, 0.6542], ["O", 0.8658, 0.8056, 0.6565], ["N", 0.4854, 0.6455, 0.5725], ["N", 0.6266, 0.5991, 0.4689], ["O", 0.6767, 0.8011, 0.3373], ["Lu", 0.0385, 0.0098, 0.3522], ["Lu", 0.6534, 0.1745, 0.2795], ["N", 0.8869, 0.1069, 0.6592], ["O", 0.1703, 0.5012, 0.5804], ["Lu", 0.2916, 0.0878, 0.5542], ["O", 0.4477, 0.3081, 0.756], ["Lu", 0.1008, 0.4213, 0.3651], ["O", 0.2362, 0.4239, 0.671], ["O", 0.8331, 0.2009, 0.3364], ["Lu", 0.6612, 0.1557, 0.5129], ["N", 0.9842, 0.3225, 0.8726], ["Lu", 0.0484, 0.4796, 0.4995], ["O", 0.551, 0.9357, 0.5496], ["O", 0.9982, 0.0743, 0.7732], ["Lu", 0.6425, 0.6617, 0.6315], ["O", 0.7138, 0.3759, 0.4831], ["Lu", 0.8197, 0.3754, 0.729], ["O", 0.1354, 0.7361, 0.3166], ["O", 0.9389, 0.7605, 0.4554], ["Lu", 0.1527, 0.4653, 0.8127], ["O", 0.5972, 0.826, 0.4377], ["O", 0.5249, 0.2808, 0.3944], ["O", 0.9525, 0.4718, 0.6569], ["Lu", 0.5802, 0.448, 0.8216], ["O", 0.5733, 0.6266, 0.2332], ["O", 0.8964, 0.0015, 0.4137], ["Lu", 0.2521, 0.166, 0.7991], ["O", 0.4409, 0.4064, 0.295], ["Lu", 0.7547, 0.335, 0.3971], ["Lu", 0.771, 0.7616, 0.411], ["Lu", 0.4246, 0.6048, 0.4293], ["O", 0.1606, 0.1074, 0.6717], ["Lu", 0.6193, 0.4395, 0.2505], ["O", 0.6525, 0.1208, 0.4276], ["O", 0.624, 0.2334, 0.6978], ["O", 0.7305, 0.5013, 0.8898], ["O", 0.326, 0.7967, 0.6289], ["Lu", 0.3244, 0.4228, 0.5918], ["O", 0.1084, 0.7393, 0.6988], ["O", 0.3661, 0.722, 0.2455], ["O", 0.9522, 0.0003, 0.2746], ["O", 0.5191, 0.0002, 0.3312], ["O", 0.2597, 0.9963, 0.7635], ["Lu", 0.4076, 0.4725, 0.7285], ["Lu", 0.9093, 0.2859, 0.6063], ["Lu", 0.8663, 0.1521, 0.8135], ["O", 0.2661, 0.5946, 0.4774], ["O", 0.1188, 0.8982, 0.5981], ["O", 0.34, 0.381, 0.4324], ["O", 0.2785, 0.6335, 0.7512], ["Lu", 0.5098, 0.1256, 0.773], ["Lu", 0.7017, 0.9938, 0.3762], ["O", 0.7376, 0.39, 0.3115], ["N", 0.9821, 0.5029, 0.4085], ["N", 0.9064, 0.2496, 0.517], ["Lu", 0.9822, 0.2101, 0.2701], ["Lu", 0.3407, 0.7875, 0.3274], ["O", 0.775, 0.4948, 0.7823], ["Lu", 0.6404, 0.8098, 0.5191], ["O", 0.1878, 0.3276, 0.2264], ["Lu", 0.975, 0.108, 0.4924], ["Lu", 0.9663, 0.6781, 0.6246], ["Lu", 0.7972, 0.7845, 0.2756], ["O", 0.3214, 0.5812, 0.3487], ["Lu", 0.8218, 0.9247, 0.7193], ["Lu", 0.5781, 0.3233, 0.6252], ["N", 0.4311, 0.2241, 0.8526], ["O", 0.4116, 0.8886, 0.8254], ["O", 0.2293, 0.3415, 0.7786], ["O", 0.2405, 0.057, 0.3751], ["Lu", 0.24, 0.9619, 0.6751], ["Lu", 0.9925, 0.0016, 0.6105], ["O", 0.7826, 0.13, 0.2279], ["O", 0.434, 0.3147, 0.5585], ["O", 0.9843, 0.3385, 0.7595], ["O", 0.747, 0.552, 0.5958], ["Lu", 0.3476, 0.5205, 0.2661], ["Lu", 0.206, 0.7789, 0.778], ["Lu", 0.0809, 0.23, 0.7091], ["O", 0.5108, 0.5942, 0.799], ["Lu", 0.542, 0.0016, 0.6398], ["Lu", 0.4244, 0.0491, 0.4096], ["O", 0.8286, 0.619, 0.2412], ["Lu", 0.1891, 0.597, 0.6675], ["Lu", 0.9502, 0.5639, 0.2902], ["Lu", 0.8116, 0.5902, 0.509], ["O", 0.727, 0.2361, 0.8049], ["O", 0.5689, 0.246, 0.2221], ["O", 0.9128, 0.7691, 0.3452], ["O", 0.6946, 0.2183, 0.5961], ["O", 0.4135, 0.0943, 0.6223], ["O", 0.0571, 0.4402, 0.2853], ["O", 0.6009, 0.7565, 0.6989], ["Lu", 0.0738, 0.7342, 0.401], ["Lu", 0.867, 0.4453, 0.8509], ["Lu", 0.3428, 0.2806, 0.3617], ["O", 0.8503, 0.9305, 0.5402], ["O", 0.7131, 0.9499, 0.7866], ["O", 0.0711, 0.6091, 0.8281], ["Lu", 0.5059, 0.364, 0.4746], ["O", 0.2964, 0.827, 0.4081], ["Lu", 0.3415, 0.7204, 0.5532], ["O", 0.1384, 0.1585, 0.5489], ["O", 0.1216, 0.2383, 0.3425], ["O", 0.459, 0.9429, 0.7212], ["Lu", 0.5104, 0.7911, 0.7698], ["O", 0.0013, 0.6114, 0.5449], ["H", 0.7509, 0.0902, 0.1928], ["H", 0.3501, 0.7568, 0.2125], ["H", 0.579, 0.6715, 0.1993], ["H", 0.2261, 0.2686, 0.2167], ["H", 0.6889, 0.4783, 0.9251], ["H", 0.4141, 0.8928, 0.864], ["H", 0.0082, 0.3218, 0.912], ["H", 0.4388, 0.1924, 0.8904]]}, "definitions": "The barrier for holes is the channel's valence edge less the insulator's, and that for electrons is the insulator's conduction edge less the channel's. By our own rule, the glass's valence edge passes over one filled level for every 20 anions, which in oxides usually puts it 0.2 to 0.7 eV under the highest, and with nitrogen can put it further. Its conduction edge passes over up to as many empty levels that are spread over fewer than ten atoms.", "notes_on_the_results": {"why_null": "Most of this design's stacks have no gap, so charge can cross their interfaces and pin the line-up. The mean barriers are left null, as are those of each stack with no gap."}, "run_times": ["r²SCAN and HSE06 on the channel in our DFT code, 2 runs (3 to 12 atoms): 8 to 30 s each on 16 vCPUs (AMD EPYC, Intel Xeon).", "melt, quench and vibrations of the glass with PET-MAD, 6 runs (102 atoms): 1,807 to 3,813 s each on 4 vCPUs (AMD EPYC).", "r²SCAN relaxation of the glass in our DFT code, 6 runs (102 atoms): 217 to 695 s each on 16 vCPUs (AMD EPYC).", "levels of the glass in our DFT code, once with HSE06 and twice with dielectric-dependent PBE0, 6 runs (102 atoms): 584 to 1,230 s each on 16 vCPUs (AMD EPYC, Intel Xeon).", "melt and quench of the film with PET-MAD, 16 runs (121 atoms): 1,687 to 3,472 s each on 4 vCPUs (AMD EPYC).", "relaxation of the sheet on the film with PET-MAD and D3, 16 runs (157 atoms): 213 to 610 s each on 4 vCPUs (AMD EPYC, Intel Xeon).", "r²SCAN+rVV10 relaxation of the stack in our DFT code, 16 runs (157 atoms): 114 to 270 s each on 16 vCPUs (AMD EPYC, Intel Xeon)."]}